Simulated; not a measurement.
{"formula": "K3Pb2Cl8", "space_group": "P-1", "property": "lattice thermal conductivity", "of": {"temperature_K": 300}, "method": {"name": "harmonic phonons by finite displacements in r²SCAN+rVV10", "program": "Our DFT code for the forces and phonopy 4.13 for the interpolation, with our own scripts for the force constants and sums", "known_error": "In our tests of r²SCAN, 11 of 136 crystals with a measured structure had an imaginary mode, and in 7 crystals whose lowest mode was at 20i to 73i cm⁻¹, VASP's lay within 9 cm⁻¹ of it."}, "notes": ["Wavevectors q are in the reciprocal axes of the conventional cell.", "The vibrations are calculated without spin–orbit coupling, which can shift them with such heavy atoms.", "The remaining notes are on the crystal's structure and ground state.", "r²SCAN+rVV10 can choose the wrong magnetic order, or give one to a crystal that really has none."], "caution": "Some of these results are doubtful; see the notes after them.", "structure": {"cell": {"a": 8.508, "b": 8.82, "c": 8.733, "alpha": 60.51, "beta": 60.46, "gamma": 62.06}, "sites": [["K", "1a", 0, 0, 0], ["K", "1d", 0.5, 0, 0], ["K", "1g", 0, 0.5, 0.5], ["Pb", "1c", 0, 0.5, 0], ["Pb", "1e", 0.5, 0.5, 0], ["Cl", "2i", 0.2159, 0.2877, 0.785], ["Cl", "2i", 0.231, 0.2845, 0.2174], ["Cl", "2i", 0.2358, 0.7115, 0.7896], ["Cl", "2i", 0.2689, 0.7325, 0.2156]], "relaxed_in": "r²SCAN+rVV10", "starting_structure": "a calculated one from the Materials Project"}, "values": {"conductivity_W_per_m_K": null}, "ground_state": {"method": "r²SCAN+rVV10", "program": "our DFT code", "energy_above_hull_meV_per_atom": 107, "magnetic_order": "antiferromagnetic", "kind_of_order_is_decided_in_this_method": false}, "notes_on_the_results": {"notes": ["No conductivity was calculated, since the Boltzmann equation needs every phonon to be real.", "There are imaginary modes at 4 of the 8 wavevectors that were calculated. The lowest calculated mode is 18i cm⁻¹ at q = (0, 1/2, 1/2). It has 53% of its kinetic energy on K and 47% on Cl. K moves furthest. So the crystal would probably distort at 0 K, unless zero-point motion prevents it. Heat can make such a structure stable, which harmonic phonons can't show.", "The remaining notes are on the crystal's structure and ground state.", "The magnetic order is undecided, since the lowest states are too close to rank with confidence. The spins lie 8.5 Å or more apart and hardly couple, so they would be paramagnetic at all but the lowest temperatures.", "The gap depends on the order: in r²SCAN+rVV10 and on the same k-points, another state, with a net moment of 1.0 μB per formula unit, has a gap that is 0.14 eV narrower.", "In r²SCAN+rVV10, a gap as narrow as this crystal's is often half the real one, or less.", "By the formula's charges, its Pb has a partly filled s shell, so in the real crystal those ions may split into two valences, and have no moments. In our tests the lowest forms of BaBiO₃, SrBiO₃ and BiO₂ had two Bi sites and no moments."]}, "run_times": {"this_property": ["Our DFT code, r²SCAN+rVV10 single point, 205 runs (spin-polarised): from 41 s (26 atoms, 96 k-points) to 3.8 min (52 atoms, 48 k-points) on 16 vCPUs, summing to 6.1 h.", "Our DFT code, PBEsol single point (26 atoms, 12 k-points, spin-polarised): 7 s on 16 vCPUs (AMD EPYC).", "Our DFT code, PBEsol relaxation, 2 runs (26 atoms, spin-polarised): 17 s (48 k-points, 2 steps) and 39 s (24 k-points, 8 steps) on 16 vCPUs (AMD EPYC).", "Our DFT code, PBEsol single point with band energies, 2 runs (26 atoms, 48 k-points, spin-polarised): 56 s (bands at 90 k-points) and 66 s (bands at 68 k-points) on 16 vCPUs (AMD EPYC).", "phonopy, phonon spectrum and thermal properties from given force constants (13 atoms): 3 s on 4 vCPUs (AMD EPYC).", "phonopy, phonon density of states from given force constants (13 atoms): 2 s on 4 vCPUs (AMD EPYC).", "Together these used 99 vCPU-hours."]}}